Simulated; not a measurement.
{"formula": "Ca2PbCdCl8", "space_group": "P2/m", "property": "spin–orbit splittings at the band edges", "method": {"name": "r²SCAN with spin–orbit coupling", "program": "dft", "known_error": "In our tests on 11 semiconductors with no atom heavier than tellurium, r²SCAN's split-off energies were typically 5% under the measured ones (in Carrier and Wei, arXiv:cond-mat/0403409), while its gaps are usually too narrow, and its spin splittings have had only one test against measurement (Sakano et al., arXiv:1205.3005)."}, "notes": ["The bands, and so the gap, were made self-consistent with spin–orbit coupling, with no atom moved.", "The crystal has an inversion, which with time reversal keeps every level twofold, so no band's spins are split.", "Coordinates of k are in the reciprocal axes of the conventional cell.", "The remaining notes are on the crystal's structure and ground state.", "Without spin–orbit coupling, the gap in r²SCAN+rVV10 of a halide of Tl or Pb is typically about 10% too narrow.", "With spin–orbit coupling a gap in r²SCAN+rVV10 is usually too narrow, so it needn't be nearer the real one than the gap without."], "structure": {"cell": {"a": 6.174, "b": 8.303, "c": 6.455, "beta": 90.13}, "sites": [["Ca", "2i", 0, 0.2581, 0], ["Pb", "1g", 0.5, 0, 0.5], ["Cd", "1h", 0.5, 0.5, 0.5], ["Cl", "2m", 0.2338, 0, 0.8609], ["Cl", "2n", 0.2465, 0.5, 0.8363], ["Cl", "4o", 0.2574, 0.2706, 0.3446]], "relaxed_in": "r²SCAN+rVV10", "starting_structure": "a calculated one from the Alexandria database"}, "values": {"r²SCAN_gap_without_the_coupling_eV": 4.35, "r²SCAN_gap_with_the_coupling_eV": 3.76, "valence_top_at": "zone-boundary point k = (0.5, 0.5, 0)", "conduction_bottom_at": "zone-boundary point k = (0.5, 0, 0)", "valence_spin_splitting_meV": 0, "valence_spin_splitting_coefficient_α_eV_Å": 0, "conduction_spin_splitting_meV": 0, "conduction_spin_splitting_coefficient_α_eV_Å": 0}, "ground_state": {"method": "r²SCAN+rVV10", "program": "dft", "energy_above_hull_meV_per_atom": 36, "magnetic_order": "none"}, "notes_on_the_results": {"notes": ["Without the coupling, neither edge is a threefold level that lies clear of the other bands, so no split-off energy is given."]}, "run_times": {"this_property": ["r²SCAN single point, 2 runs (12 atoms): 9 s (36 k-points) and 21 s (108 k-points) on 4 vCPUs (Intel Xeon).", "r²SCAN single point with band energies (12 atoms, 36 k-points, bands at 73 k-points): 5 s on 16 vCPUs (AMD EPYC).", "r²SCAN single point with band energies, 2 runs (12 atoms, 36 k-points): 9 s (bands at 10 k-points) and 17 s (bands at 45 k-points) on 4 vCPUs (Intel Xeon).", "r²SCAN+SOC single point with band energies (12 atoms, 36 k-points, with a search for the band edges over many further k-points): 8 s on 16 vCPUs (AMD EPYC).", "Together these used 7.2 vCPU-minutes."]}}